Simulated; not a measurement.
{"formula": "RbLaW2O8", "space_group": "C2/m", "property": "point defect", "of": {"defect": "N on O's site", "site": ["O", "4i", 0.4859, 0, 0.6547]}, "method": {"name": "HSE06 supercell at one k-point, with the atoms held where r²SCAN left them after a search in PBEsol, and corrected for its size", "program": "VASP 6.6.1, with our DFT code for the band gap and the permittivities, and pydefect 0.10.1 for the correction"}, "notes": ["In such a compound of W, HSE06's gap may be too wide as well as too narrow, and the levels' depths err with it.", "The remaining notes are on the crystal's structure and ground state.", "In a wide-gap oxide of Ti, V, Nb, Ta, Mo or W, the gap in r²SCAN is typically 0 to 15% below the measured edge of absorption, by our tests."], "caution": "Some of these results are doubtful; see the notes after them.", "structure": {"cell": {"a": 10.39, "b": 10.941, "c": 7.682, "beta": 126.03}, "sites": [["Rb", "4i", 0.1853, 0, 0.5322], ["La", "4g", 0, 0.1973, 0], ["W", "4h", 0, 0.3369, 0.5], ["W", "4i", 0.3024, 0, 0.0672], ["O", "4i", 0.0836, 0, 0.9084], ["O", "4i", 0.4859, 0, 0.6547], ["O", "8j", 0.0438, 0.2389, 0.3571], ["O", "8j", 0.1667, 0.3745, 0.0519], ["O", "8j", 0.2154, 0.3743, 0.7307]], "relaxed_in": "r²SCAN", "starting_structure": "a measured one from the Crystallography Open Database"}, "values": {"host_band_gap_eV": 5.2, "stable_charges": [3, 1, 0, -1], "further_charges_may_be_stable": true, "transition_levels": [{"charges": "+3/+1", "above_valence_band_eV": 1.39, "below_conduction_band_eV": 3.81}, {"charges": "+1/0", "above_valence_band_eV": 1.65, "below_conduction_band_eV": 3.54}, {"charges": "0/-1", "above_valence_band_eV": 2.18, "below_conduction_band_eV": 3.02}]}, "ground_state": {"method": "r²SCAN", "program": "our DFT code", "energy_above_hull_meV_per_atom": 0, "magnetic_order": "none"}, "notes_on_the_results": {"notes": ["Charges from +3 to −1 were calculated, in a supercell of 96 atoms whose images lie 10.9 Å apart. There, at one mean-value k-point, away from Γ, VASP relaxed 18 defect structures with PBEsol, and then, with r²SCAN, the best at each charge that the defect held. A relaxation stops, often at its first step in the second functional, once it is predicted to gain under 4 meV more in the first or 8 meV in the second, and that gain is counted. One that runs out of steps may have up to 50 meV left. The size correction (after Kumagai and Oba) uses a static permittivity of 12.3 to 14.2 by axis. Of three sites it is on the one that is lowest at a charge of −1, by 0.07 and 0.17 eV in PBEsol. Its other charges were started only there, and on another site its levels may differ. Of the five sites that O has, only three were calculated.", "VASP then ran HSE06 on five of the defect's structures and on the perfect cell, with the atoms held. Those are the states that were stable in r²SCAN or might become so, and the hybrid hasn't tested any other charge. The valence-band top is the perfect cell's highest level, moved by r²SCAN's step from its k-point to the true top, and the gap of 5.2 eV is HSE06's by our DFT code. These values leave out spin–orbit coupling, which narrows the ground state's gap by 0.08 eV.", "As the Fermi level rises through the gap, the defect's charge goes from +3 to +1, then 0, then −1. (+3/+1) lies 1.39 eV above the valence-band top and 3.81 eV below the conduction-band bottom. It takes more than one electron at once (negative U), and there the charge +2 lies 0.15 eV higher. (+1/0) lies 1.65 eV above the valence-band top and 3.54 eV below the conduction-band bottom. (0/−1) lies 2.18 eV above the valence-band top and 3.02 eV below the conduction-band bottom.", "Counting from the valence-band top, the study from r²SCAN's energies, in the same gap, has (+3/+1) at 1.27 eV; (+1/0) at 1.42 eV; (0/−1) at 2.20 eV.", "At a charge of −1, it has 3 W at 1.93 to 2.10 Å and 1 Rb at 2.74 Å, where O had 3 W at 1.97 to 2.20 Å and 1 Rb at 2.68 Å. At a charge of 0, with one unpaired electron and 58% of the atoms' spin on one N, it has 3 W at 2.02 to 2.16 Å, 3 O at 2.45 Å and 1 Rb at 2.78 Å, where O had 3 W at 1.97 to 2.20 Å, 3 O at 2.51 to 2.56 Å and 1 Rb at 2.68 Å. At a charge of +1, it has 1 O at 1.56 Å and 3 W at 2.04 to 2.23 Å, where O had 3 W at 1.97 to 2.20 Å and 1 Rb at 2.68 Å (of which 1 Rb is now 2.99 Å away), and lies 0.4 Å off the site. At a charge of +3, it has 2 O at 1.43 Å and 2 W at 2.00 to 2.14 Å, where O had 3 W at 1.97 to 2.20 Å and 1 Rb at 2.68 Å (of which 1 Rb is now 3.66 Å away and 1 W is now 3.25 Å away), and lies 1.3 Å off the site.", "No charge more positive than +3 was calculated, though it may reach one, so a level may be missing. Only the nearest neighbours are listed, so longer bonds may be left out.", "Another form of this crystal is 2 meV per atom lower, so this one may be unstable to a distortion that this supercell can't hold."], "on_the_method": {"known_error": "Only two deep acceptors' levels were checked, which were 0.06 and 0.13 eV deeper than measured."}}, "run_times": {"this_property": ["Our DFT code, r²SCAN single point (24 atoms, 3×3×3 k-mesh): 12 s on 4 vCPUs (Intel Xeon 6975P-C).", "Our DFT code, HSE06 single point with band energies (24 atoms, 16 k-points, bands at 4 k-points): 57 s on 16 vCPUs (AMD EPYC).", "Our DFT code, r²SCAN single point with band energies (24 atoms, 60 k-points, bands at 4 k-points): 9 s on 16 vCPUs (Intel Xeon).", "Our DFT code, r²SCAN DFPT Γ-point phonons, permittivity and Born charges with their ground state (24 atoms, 3×3×3 k-mesh, further k-points of its own for the field's response): 6 s on one H100 GPU.", "pydefect, finite-size charge corrections, 23 runs: 2 to 4 s each on 4 vCPUs, summing to 61 s.", "Its runs, timed or not, include those on the perfect crystal, and the semilocal search for the defect's structures."]}}